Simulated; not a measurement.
{"formula": "Sc6Bi2As", "space_group": "P-62m", "property": "magnetic ordering temperature, exchange couplings and magnons", "method": {"name": "r²SCAN linear response, with a classical Monte Carlo", "program": "The DFT code and UppASD 6.0.2"}, "notes": ["The spins are turned slightly, with all the electrons free to relax, and the energy is mapped on E = −Σ J e·e over pairs of unit vectors, so a positive J favours parallel spins.", "The model leaves out anisotropy, which can hold a collinear order against a small gain.", "The Curie–Weiss temperature is much rougher than an ordering temperature, and can have the wrong sign where couplings compete.", "A coupling's neighbours are the number of such pairs that an atom of its first site has, on average.", "An element's sites are numbered as they come in the structure.", "The values leave out spin–orbit coupling."], "caution": "Some of these results are doubtful; see the notes after them.", "structure": {"cell": {"a": 7.714, "c": 4}, "sites": [["Sc", "3f", 0.2425, 0, 0], ["Sc", "3g", 0.6107, 0, 0.5], ["Bi", "2c", "1/3", "2/3", 0], ["As", "1b", 0, 0, 0.5]], "relaxed_in": "r²SCAN", "starting_structure": "a calculated one from the Alexandria database"}, "values": {"neel_temperature_K": null, "mean_field_temperature_K": null, "curie_weiss_temperature_K": -92, "model_keeps_the_order": false, "magnon_bandwidth_meV": null, "mean_spins_with_what_they_induce_μB": {"Sc2": 0.86}, "chief_couplings": [{"pair": "Sc2–Sc2", "distance_Å": 4.0, "neighbours": 2, "spins": "opposed", "J_meV": -9.7}, {"pair": "Sc2–Sc2", "distance_Å": 4.13, "neighbours": 2.67, "spins": "half opposed", "J_meV": -0.03}, {"pair": "Sc2–Sc2", "distance_Å": 4.13, "neighbours": 1.33, "spins": "opposed", "J_meV": 0.03}, {"pair": "Sc2–Sc2", "distance_Å": 5.2, "neighbours": 0.667, "spins": "parallel", "J_meV": -2.8}, {"pair": "Sc2–Sc2", "distance_Å": 5.2, "neighbours": 1.33, "spins": "opposed", "J_meV": -1.3}, {"pair": "Sc2–Sc2", "distance_Å": 5.75, "neighbours": 8, "spins": "33% opposed", "J_meV": 0.5}, {"pair": "Sc2–Sc2", "distance_Å": 7.71, "neighbours": 2, "spins": "parallel", "J_meV": -2.1}, {"pair": "Sc2–Sc2", "distance_Å": 7.71, "neighbours": 4, "spins": "parallel", "J_meV": 0.1}, {"pair": "Sc2–Sc2", "distance_Å": 8.0, "neighbours": 2, "spins": "parallel", "J_meV": 2.1}, {"pair": "Sc2–Sc2", "distance_Å": 8.69, "neighbours": 5.33, "spins": "opposed", "J_meV": -0.41}, {"pair": "Sc2–Sc2", "distance_Å": 8.69, "neighbours": 2.67, "spins": "opposed", "J_meV": -0.29}, {"pair": "Sc2–Sc2", "distance_Å": 8.69, "neighbours": 4, "spins": "opposed", "J_meV": 0.16}, {"pair": "Sc2–Sc2", "distance_Å": 9.3, "neighbours": 4, "spins": "67% opposed", "J_meV": -0.8}]}, "ground_state": {"method": "r²SCAN", "program": "dft", "energy_above_hull_meV_per_atom": 20, "magnetic_order": "antiferromagnetic"}, "notes_on_the_results": {"notes": ["In this calculation it is a metal.", "All of one atom's couplings add up to: Sc2 +29.0 meV. In such a sum each counts as positive where it favours this order. The model fades them out between 12 and 24 Å, and each sum is of the faded ones, though the chief couplings are given whole. Pairs that the crystal's symmetry relates have different couplings in this order, which no Heisenberg model on a rigid lattice would give. The couplings are therefore averaged, and then add up to: Sc2 +28.0 meV. In the model, parallel spins lie 26 meV per spin above this order, with the structure held.", "Cooled in UppASD, the model ends in a spiral or canted state, 2.5 meV per spin below this order. That gain is 15.3% of the cooled state's energy. In that state the Sc2–Sc2 pairs at 7.71 Å that are parallel in this order have a mean cosine of −0.33, and the Sc2–Sc2 pairs at 8.69 Å that are opposed in this order have a mean cosine of +0.33. That is for the averaged couplings. With those that were calculated, a small turn lowers this order's energy markedly, so a canted state or another order may lie lower.", "In a classical Monte Carlo (UppASD) the cooled state orders at 75 K, against 128 K in mean field. Since that state isn't the collinear order that was calculated, neither of its temperatures is given as a value. Couplings from small turns may not hold so far from the calculated order, so they suggest only that turning some spins would lower it. Moments this small change their size as they turn, which the model leaves out, so the temperatures may be wrong by a factor of two or more.", "The response is on a k-mesh of 240 points, with a smearing of 0.1 eV.", "A metal's distant couplings converge slowly. In our test on 142 metals of up to 16 atoms, by the force theorem, a k-mesh 1.5 times as fine, with the couplings faded out by 36 Å, changed the mean-field temperature by a median 1%. It changed those stiffnesses and magnon speeds that we would give as values by a median 3%, and one in ten by over 14%, and it reversed the order's stability against small turns in 9 of the metals.", "The remaining notes are on the crystal's structure and ground state.", "DFT often gives a metal weak moments that the real one lacks, so this one's may not be real."]}, "run_times": {"this_property": ["r²SCAN single point (18 atoms, 36 k-points, spin-polarised, light settings): 47 s on 4 vCPUs (AMD EPYC).", "r²SCAN single point with exchange couplings (18 atoms, 240 k-points, spin-polarised): 27 min on 60 vCPUs (Intel Xeon).", "UppASD, classical Heisenberg Monte Carlo temperature scan with the model's ground state (6 spins and 2,490 couplings per cell, supercells of some thousands of spins): 8.8 min on 2 vCPUs (AMD EPYC).", "Together these used 27 vCPU-hours."]}}